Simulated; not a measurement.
{"formula": "Zr6PtSn2", "space_group": "P-62m", "property": "Mössbauer parameters", "of": {"nucleus": "119Sn"}, "method": {"name": "r²SCAN", "program": "dft", "known_error": "In our tests its isomer shifts missed 27 measured ones by 0.12 mm/s on average, and its splittings were typically a quarter off, and too large for tin(II)."}, "notes": ["The parameters are for atoms at rest. Velocities are for the γ ray of 23.87 keV. The splitting has the sign of eQVzz, for the excited level's tabulated quadrupole moment Q of −132 mb (Stone, IAEA, INDC(NDS)-0833, 2021).", "The isomer shift is against CaSnO₃ or SnO₂, from the density at the nucleus by a straight line that is fitted to the measured shifts of 27 sites. How well it ranks similar crystals hasn't been tested.", "Spin–orbit coupling is left out, which can move the gradients at and beside Pt and Sn. In our tests it moved some heavy elements' by next to nothing, and Bi's in Bi₂Se₃ by over half."], "structure": {"cell": {"a": 7.997, "c": 3.6}, "sites": [["Zr", "3f", 0.4013, 0, 0], ["Zr", "3g", 0.7466, 0, 0.5], ["Pt", "1a", 0, 0, 0], ["Sn", "2d", "1/3", "2/3", 0.5]], "relaxed_in": "r²SCAN", "starting_structure": "a calculated one from the Open Quantum Materials Database"}, "values": {"sites": {"Sn": {"isomer_shift_mm_per_s": 1.7, "quadrupole_splitting_mm_per_s": -1.09, "Vzz_1e21_V_per_m2": 13.1, "asymmetry": 0, "Vzz_axis": "along c"}}}, "ground_state": {"method": "r²SCAN", "program": "dft", "energy_above_hull_meV_per_atom": 0, "magnetic_order": "none"}, "notes_on_the_results": {"notes": ["By Löwdin's projections, Sn's valence shell holds 1.34 s and 3.19 p electrons, of which the p orbital along the axis of Vzz holds 0.95 electrons, and the two across it 1.12 each on average. These counts move charge from anions to cations, so they compare only between sites with like neighbours, and to about 0.03 electron. In our tests an imbalance of under 0.2 electron followed the gradient poorly. In a few test crystals an s electron was worth about +3.6 mm/s of shift, and a p electron −0.4."]}, "run_times": {"this_property": ["r²SCAN single point with electric field gradients (9 atoms, 2,783 k-points): 22 s on 16 vCPUs (AMD EPYC).", "r²SCAN single point with electric field gradients (9 atoms, 1,152 k-points): 33 s on 4 vCPUs (AMD EPYC).", "r²SCAN single point (9 atoms, 686 k-points): 34 s on 4 vCPUs (AMD EPYC).", "Together these used 10 vCPU-minutes."]}}